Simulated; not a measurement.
{"formula": "HfTi2N3", "space_group": "Immm", "property": "relaxed structure and formation energy", "method": {"name": "r²SCAN", "program": "dft", "known_error": "On compounds other than oxides and halides in our tests, it missed measured formation enthalpies by 0.06 eV per atom and volumes by 1.6% on average. Its competing phases and elements may have used any of our builds. Put on one zero, their energies agreed within 0.13 meV per atom in nine of ten, but about one magnetic run in fifty ended in another state."}, "notes": ["A learned potential took the relaxation's first steps, and DFT finished it. No distortion of lower symmetry was looked for, except any that an order of spins or orbitals brings, so the crystal may be unstable against one.", "The values with spin–orbit coupling rest on a further run, with no atom moved. All the others leave it out.", "The hull is built from a list of measured and predicted phases of these elements, in the same method. Most of those were relaxed by a learned potential and then loosely by DFT, which in a few left the potential's cell as it was.", "In our tests the cohesive energies of 22 transition metals missed by 0.4 eV per atom on average, and a compound carries its elements' errors in proportion.", "The states at the Fermi level are averaged over about 0.1 eV.", "A label such as N1 counts that element's sites, in the structure's order.", "The formation energy is relative to hcp Hf, ω-Ti (lower in r²SCAN than its usual form) and N₂ molecules.", "Our list of phases has no other structure of this formula, so none was compared."], "values": {"formation_energy_eV_per_atom": -1.902, "energy_above_hull_meV_per_atom": 32, "cohesive_energy_eV_per_atom": 6.92, "band_gap_eV": 0.0, "states_at_fermi_level_per_eV_per_atom": 0.4, "unenhanced_sommerfeld_coefficient_mJ_per_K2_per_mol_of_atoms": 0.94, "density_g_per_cm3": 8.51, "volume_Å3_per_atom": 10.28, "magnetic_order": "none", "formation_energy_with_spin_orbit_eV_per_atom": -1.901, "band_gap_with_spin_orbit_eV": 0.0, "states_at_fermi_level_with_spin_orbit_per_eV_per_atom": 0.4, "dimensions_of_bonding": 3, "is_polar": false, "nearest_neighbours_Å": {"Ti–N": 2.12, "Hf–N": 2.17}, "neighbours": {"Hf": "6 N (2 at 2.17 and 4 at 2.20 Å), 10 Ti (2 at 3.03 and 8 at 3.10 Å) and 2 Hf at 3.08 Å [HfN₆ octahedron]", "Ti": "6 N (2 at 2.12, 2 at 2.17 and 2 at 2.20 Å), 7 Ti (4 at 3.03, 2 at 3.08 and 1 at 3.16 Å) and 5 Hf (1 at 3.03 and 4 at 3.10 Å) [TiN₆ octahedron]", "N1": "2 Hf at 2.17 Å and 4 Ti at 2.20 Å", "N2": "4 Ti (2 at 2.12 and 2 at 2.17 Å) and 2 Hf at 2.20 Å"}, "lowest_mixture_of_other_formulas": [{"formula": "TiN", "space_group": "Fm-3m", "share_of_atoms": 0.667, "formation_energy_eV_per_atom": -1.943, "structure_is_from": "the Materials Project"}, {"formula": "HfN", "space_group": "P6_3/mmc", "share_of_atoms": 0.333, "formation_energy_eV_per_atom": -1.918, "structure_is_from": "OQMD"}], "energy_above_that_mixture_meV_per_atom": 32}, "structure": {"cell": {"a": 3.077, "b": 4.347, "c": 9.227}, "sites": [["Hf", "2a", 0, 0, 0], ["Ti", "4i", 0, 0, 0.3289], ["N", "2d", 0.5, 0, 0.5], ["N", "4j", 0.5, 0, 0.1704]], "relaxed_in": "r²SCAN", "before_relaxation": {"source": "a calculated one from the Alexandria database", "space_group": "Immm", "cell": {"a": 3.1, "b": 4.342, "c": 9.28}, "sites": [["Hf", "2a", 0, 0, 0], ["Ti", "4i", 0, 0, 0.3282], ["N", "2d", 0.5, 0, 0.5], ["N", "4j", 0.5, 0, 0.1694]]}}, "notes_on_the_results": {"notes": ["Through its 6 N, Hf shares edges with 2 Hf and 10 Ti, and corners with 2 Hf (Hf–N–Hf 180°) and 4 Ti. Through its 6 N, Ti shares edges with 5 Hf and 7 Ti, and corners with 2 Hf and 4 Ti (Ti–N–Ti 180°).", "The HfN in the mixture lies 39 meV per atom below a measured form, which is in space group Fm-3m (COD 1539063).", "The relaxed crystal is itself among the listed phases, one from Alexandria.", "No lower state came from starting with parallel or opposed spins."]}, "run_times": {"relaxation_and_ground_state": ["The learned potential PET-MAD, first guess at the structure, which DFT may not use (6 atoms): 10 s on 4 vCPUs (Intel Xeon).", "r²SCAN single point, 11 runs: from 4 s (6 atoms, 576 k-points, light settings) to 14 s (12 atoms, 270 k-points, spin-polarised, light settings) on 4 vCPUs (AMD EPYC), summing to 86 s.", "r²SCAN single point, 3 runs (12 atoms, spin-polarised, light settings): from 9 s to 11 s (both of those: 256 k-points) on 16 vCPUs (AMD EPYC), summing to 30 s.", "r²SCAN relaxation (6 atoms, 576 k-points, 5 steps): 10 s on 4 vCPUs (AMD EPYC).", "r²SCAN relaxation (6 atoms, 1,536 k-points, 4 steps): 8 s on 16 vCPUs (AMD EPYC).", "r²SCAN single point with band energies (6 atoms, 648 k-points, bands at 512 k-points): 15 s on 4 vCPUs (AMD EPYC).", "r²SCAN single point with density of states (6 atoms, 384 k-points, 3,072-point k-mesh for the density of states): 13 s on 4 vCPUs (AMD EPYC).", "r²SCAN+SOC single point with density of states (6 atoms, 384 k-points, 3,072-point k-mesh for the density of states): 17 s on 16 vCPUs (AMD EPYC).", "Together these used 24 vCPU-minutes."]}}